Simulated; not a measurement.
{"formula": "Ca3Zn3In8", "space_group": "Immm", "property": "orbital make-up of the electronic states", "method": {"name": "r²SCAN, with Löwdin's projections of the states", "program": "our DFT code", "known_error": "In our tests on 61 crystals, our DFT code and VASP agreed within 0.05 eV on a centre and 1 point on a share nine times in ten, but another choice of orbitals often changes a share by 10 to 60% of itself, and typically moves a centre by 0.1 eV, or by 0.3 for an early metal's d and 0.7 for a metal's p."}, "notes": ["Our DFT code projects the states on free atoms' orbitals, made orthogonal by Löwdin's method, and our own script averages over energy, so counts and shares are approximate.", "A shell's centre is the mean energy of the middle 80% of its filled states, over all its element's atoms, and its marks are the means around their 10% and 90% points. Its count includes its share of the bonds, so a formally empty shell has one too.", "In our tests against measurement (in arXiv:1505.05245 and arXiv:2007.11150), r²SCAN put the d states of Zn and Cd 1.6 to 3.2 eV too high.", "Energies are from the Fermi level, and states are counted down to −17 eV. A shell may have gaps between its marks, so its centre is a mean and needn't be a level. Weight in a distant band can pull a mark far out, and the centre too.", "Densities of states are of both spins, and are converged to about 5%, except beside narrow peaks and in dips. Those at the Fermi level are averaged over about 0.1 eV, so beside a steep edge they take in its tail.", "The rest of the states lies in shells that aren't named, such as most elements' outer s, or in no orbital, as between the atoms. Most metals' empty p shells aren't projected on, so their neighbours' counts and shares take in part of that weight.", "The empty d shell of Ca is projected on for the shares, and not for the counts.", "The d shell of Ca is wide enough to take in part of the neighbours' states, so its weight at the Fermi level can be too high.", "These states are calculated without spin–orbit coupling, which would split In 5p."], "structure": {"cell": {"a": 4.769, "b": 10.504, "c": 13.324}, "sites": [["Ca", "2a", 0, 0, 0], ["Ca", "4i", 0, 0, 0.2867], ["Zn", "2d", 0.5, 0, 0.5], ["Zn", "4h", 0, 0.1368, 0.5], ["In", "8l", 0, 0.2981, 0.1394], ["In", "8l", 0, 0.3596, 0.3646]], "relaxed_in": "r²SCAN", "starting_structure": "a calculated one from the Alexandria database"}, "values": {"filled_shells": {"Zn 3d": {"electrons_per_atom": 10.0, "centre_eV": -7.78, "lower_mark_eV": -8.1, "upper_mark_eV": -7.5}, "In 5s": {"electrons_per_atom": 1.2, "centre_eV": -5.76, "lower_mark_eV": -8.7, "upper_mark_eV": -1.8}, "In 5p": {"electrons_per_atom": 2.5, "centre_eV": -3.0, "lower_mark_eV": -7.2, "upper_mark_eV": -0.7}}, "states_at_the_fermi_level_per_eV_per_atom": 0.31, "mean_states_per_eV_per_atom_in_ranges_from_the_fermi_level": {"−1.5 to 0 eV": 0.38, "−0.3 to 0 eV": 0.3, "0 to 0.3 eV": 0.34, "0 to 1.5 eV": 0.4}, "shares_at_the_fermi_level_percent": {"In 5p": 50, "Ca 3d": 21, "In 5s": 12, "Zn 3d": 1, "the rest": 16}, "states_at_the_fermi_level_per_eV_per_atom_of_its_element": {"Ca 3d": 0.3, "Zn 3d": 0.008, "In 5s": 0.069, "In 5p": 0.28}}, "ground_state": {"method": "r²SCAN", "program": "our DFT code", "energy_above_hull_meV_per_atom": 64, "magnetic_order": "none"}, "notes_on_the_results": {"notes": ["Within 1.5 eV of the Fermi level the density of states, per eV and atom and averaged over about 0.1 eV, is highest (0.48) at +1.30 eV. Within 1.5 eV of the Fermi level it is lowest (0.30) at +0.35 eV."]}, "run_times": {"this_property": ["Our DFT code, r²SCAN single point with density of states, 2 runs (14 atoms, 8×8×8 k-mesh, 15×15×15 k-mesh for the density of states): 2.8 to 3.2 min each on 16 vCPUs (Intel Xeon).", "Of these, the runs added for the analysis of the shells (methods run: r²SCAN) used 45 vCPU-minutes.", "Of these, the runs added for the analysis of the Fermi level (methods run: r²SCAN) used 52 vCPU-minutes.", "A calculation may also rest on runs that weren't added for it."]}}